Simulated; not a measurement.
{"film": "amorphous In–Ga–Zn oxide (In:Ga:Zn = 1:3:6)", "defect": "one H in an oxygen vacancy", "method": "Plane-wave PAW DFT in VASP 6.6.1, with the potentials In_d, Ga_d_GW, Zn, O and H, at 450 eV, in a periodic amorphous cell of about 72 metal atoms, made self-consistent at the one k-point (¼, ¼, ¼). Each run begins with a rough one in PBEsol, which in a charged cell gives a BRMIX warning, as it starts from neutral atoms. Every run is a single point at a structure that r²SCAN relaxed in our DFT code, in a cell that a learned potential had quenched. A defect's structure is a minimum from a search about one site. It needn't be the lowest there, nor its charge the stable one. The cell has one defect for about 100 O, and a uniform background cancels any charge. Its O are matched to the perfect film's by the least movement, which also names any vacant site, and a distance from the defect is from the nearest of that site and its H. r²SCAN and LAK are meta-GGAs, and HSE06 is a screened hybrid. A quadrupole coupling, as NMR sees it, is C_Q = eQV_zz/h, where V_zz is the largest principal value in size of the electric field gradient at the nucleus, with the atoms at rest and no spin. η is that tensor's asymmetry, from 0 to 1, and near 1 the sign of C_Q means little. Q is 2.85783 for ²H, −25.58 for ¹⁷O, 772 for ¹¹⁵In, 107 for ⁷¹Ga and 122 for ⁶⁷Zn, in mb (Pyykkö, Mol. Phys. 116, 1328, 2018), the last good to 8%. The cores are frozen, so their polarisation is left out. The atoms described are any H, any hydroxyl's O, the nearest metal to any H on metal and, where electrons are trapped, the nearby metal or pair of metals whose spheres gain most s electrons in r²SCAN. Beside an H, those must also match the metals that hold the electrons in our DFT code. If that leaves no O or no metal, the most changed one is added, which is that within 4 Å whose 1s level the defect moves most, up or down. In, Ga and Zn count as bonded to O within 2.65, 2.35 and 2.5 Å, and to H within 2.45, 2.2 and 2.25, and H to O within 1.3.", "film's_making": "The film is modelled by 8 cubic, periodic and stoichiometric cells of 154 atoms, with no surface and no hydrogen of their own. A learned potential cooled each from a melt, at 10 K/ps from 1,900 to 700 K, at no pressure. r²SCAN relaxed the cells to zero pressure, though a cube keeps a shear stress of about 1 GPa, and aged them: it put a vacancy (neutral, and +2) or a proton at each O, or a hydride beside each metal atom, relaxed, undid that and relaxed again, and kept any form that was over 0.04 eV lower with no O–O or metal–metal bond. A wider search can still find lower ones. A sputtered or ALD film isn't made so, and its structure may differ.", "known_errors": "Against PySCF's r²SCAN with all electrons in 11 small molecules, the gradients at In, Ga and Zn were on average 10 to 12% too small with the usual potentials, and 2 to 4% with semicore ones, which free the next s and p shells. With either they were about 4% too small at O, and 3% too large at H. In four cells of amorphous InGaZnO₄, semicore potentials raised In's by 10%, Ga's by 9% and Zn's by 4%. No value here is corrected for that. In five defects' cells with the usual potentials, a cutoff of 600 eV or four k-points moved an element's in r²SCAN by under 1% on average. No larger cell was tried, and no second code has repeated a film.", "lab_check": "Against seven measured couplings of Zn, Ga and O in crystalline oxides and hydroxides, r²SCAN's median miss was 20%, which misses our bar of 15%, LAK's 20% and HSE06's 18%. r²SCAN's were 20 to 26% too small at three Ga, 43% at the one Zn, and up to 17% too large at three O. With semicore potentials, which we tried afterwards, its median miss was 18%. We found none at In or H, or in a film.", "series": "Quadrupole couplings: single H atoms in oxygen vacancies in amorphous In–Ga–Zn oxide (In:Ga:Zn = 1:3:6)", "cell": {"name": "cell 8, site 78", "atoms_with_no_defect": "In7 Ga21 Zn42 O84", "side_Å": 12.48, "film's_density_g/cm³": 5.44}, "charge": "+1", "hydrogen_is": "H on metal", "metals_about_the_vacant_site_in_the_perfect_film": "GaZn3", "atoms_within_4_Å_of_the_defect_or_described_below,_by_their_numbers_in_this_cell,_xyz_in_Å": "the vacant site: 0.02 -0.15 0.25; H 153: 0.00 0.00 0.00; Ga 13: 1.22 -0.02 -1.08; Zn 68: -1.92 -0.24 0.84; Zn 35: 0.18 -2.45 0.47; O 71: 1.39 -1.88 -1.18; O 87: 0.82 2.62 0.40; O 70: -1.77 1.45 1.64; Zn 58: 0.09 2.00 2.05; O 83: -1.58 -1.94 1.75; O 91: -1.65 1.80 -1.45; O 128: 1.47 -2.05 1.84; O 90: 0.58 0.54 -2.76; O 82: 2.98 0.51 -0.83; Ga 11: -1.26 0.64 -2.93; Ga 20: -0.52 3.18 -0.74; O 74: 1.43 0.89 3.08; Ga 22: 1.32 -0.94 3.31; O 76: -2.07 -0.97 -2.55; O 139: -3.51 -1.01 0.09; O 148: -1.05 -3.58 -0.32", "nuclei": [{"nucleus": "²H of atom 153", "is": "an H on metal", "neighbours_(and_how_many_O_each_metal_has)": "Ga at 1.64 Å (3 O), Zn at 2.11 Å (3 O); nearest O at 2.62 and 2.77 Å", "C_Q_MHz": {"r²SCAN": 0.067, "LAK": 0.069, "HSE06": 0.069}, "η": {"r²SCAN": 0.04, "LAK": 0.04, "HSE06": 0.03}}, {"nucleus": "¹⁷O of atom 83", "is": "the most changed O within 4 Å", "neighbours_(and_how_many_O_each_metal_has)": "Ga at 1.84 Å (4 O), Zn at 1.96 Å (3 O), Zn at 2.09 Å (5 O), Zn at 2.23 Å (4 O)", "from_the_defect_Å": 2.83, "in_the_perfect_film": "Ga at 1.82 Å (4 O), Zn at 2.00 Å (5 O), Zn at 2.01 Å (4 O), Zn at 2.41 Å (5 O)", "moved_from_there_Å": 0.24, "in_the_perfect_film_in_r²SCAN": {"C_Q_MHz": 3.57, "η": 0.76}, "C_Q_MHz": {"r²SCAN": -3.64, "LAK": -3.43, "HSE06": -3.82}, "η": {"r²SCAN": 0.57, "LAK": 0.57, "HSE06": 0.56}}, {"nucleus": "⁷¹Ga of atom 13", "is": "the nearest metal to an H on metal", "neighbours": "O at 1.85, 1.87 and 1.88 Å; H at 1.64 Å; nearest metal Zn at 3.07 Å", "from_the_defect_Å": 1.64, "in_the_perfect_film": "O at 1.85, 1.85, 1.87 and 1.87 Å; nearest metal Zn at 2.91 Å", "moved_from_there_Å": 0.08, "in_the_perfect_film_in_r²SCAN": {"C_Q_MHz": 9.1, "η": 0.97}, "C_Q_MHz": {"r²SCAN": -12.1, "LAK": -12.2, "HSE06": -12.6}, "η": {"r²SCAN": 0.5, "LAK": 0.49, "HSE06": 0.52}}], "other_atoms_within_4_Å": {"columns": "the atom (and its neighbours), its distance from the defect in Å, C_Q in MHz in the perfect film in r²SCAN, the same here in r²SCAN, LAK and HSE06, and η here in r²SCAN", "rows": ["Zn 68 (3 O and 1 H, was 4 O) 2.03 -21.2 37.2 37.7 37.8 0.67", "Zn 35 (4 O, was 5 O) 2.31 -30.6 -39.7 -39.9 -41.4 0.98", "O 71 (Ga2Zn2) 2.62 -2.41 -2.35 -2.21 -2.51 0.55", "O 87 (GaZn2) 2.77 4.21 4.25 4.00 4.36 0.50", "O 70 (InZn3) 2.78 1.32 -1.60 -1.53 1.58 0.89", "Zn 58 (4 O) 2.81 16.0 29.7 30.2 30.1 0.46", "O 91 (Ga3) 2.84 4.50 4.32 4.08 4.47 0.56", "O 128 (Ga2Zn) 2.87 4.66 4.86 4.50 5.07 0.42", "O 90 (Ga2Zn) 2.87 4.95 5.08 4.75 5.28 0.65", "O 82 (GaZn2) 3.14 5.34 5.32 5.00 5.48 0.45", "Ga 11 (4 O) 3.25 16.0 18.1 18.2 18.8 0.64", "Ga 20 (4 O) 3.30 15.7 14.9 14.8 15.4 0.32", "O 74 (GaZn3) 3.33 2.39 -2.22 -2.09 -2.34 0.74", "Ga 22 (4 O) 3.42 6.4 -7.6 -7.6 -7.8 0.99", "O 76 (Ga2Zn) 3.42 4.05 3.94 3.65 4.13 0.84", "O 139 (GaZn3) 3.64 2.57 -2.03 -1.96 -2.12 0.90", "O 148 (Zn3) 3.64 3.48 3.12 2.85 3.26 0.34"]}, "run_times": ["r²SCAN ground state, with core levels and field gradients, in VASP, 2 runs (154 atoms): 333 to 494 s each on 16 vCPUs (AMD EPYC).", "LAK ground state, with core levels and field gradients, in VASP (154 atoms): 502 s on 16 vCPUs (AMD EPYC).", "HSE06 ground state, with core levels and field gradients, in VASP (154 atoms): 3,329 s on 16 vCPUs (Intel Xeon)."]}